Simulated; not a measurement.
{"title": "Selective deposition: binding and first reactions of SiMe(NMe₂)₃ [tris(dimethylamino)(methyl)silane] on methylated amorphous SiO₂ (a model of SiOCH), with 2.8 Si–CH₃ and 1.4 OH per nm²", "notation": "A star marks what is bound to the surface. Me is methyl and NMe₂ is dimethylamido.", "series": [{"series": "Selective deposition: SiMe(NMe₂)₃ [tris(dimethylamino)(methyl)silane] on each surface", "what_changes": "the surface"}, {"series": "Selective deposition: each inhibitor on methylated amorphous SiO₂ (a model of SiOCH), with 2.8 Si–CH₃ and 1.4 OH per nm²", "what_changes": "the inhibitor"}], "method": {"slab": "The slab was cut from a glass that the learned potential PET-MAD-S 1.6 quenched from the melt, and that r²SCAN+rVV10 relaxed to zero stress. Its lower part is held, and the cut bonds there are capped with H or OH. That potential chose which silanols to condense, and CH₃ then took the place of four of the six OH that were left. One OH lies in the open, and the other is sheltered, on a Si that also bears a CH₃. r²SCAN+rVV10 relaxed that, and found none of a learned potential's annealed forms lower. For this record DFT relaxed all but the 34 held atoms of the slab's 109 (Si₂₉C₄H₂₀O₅₆), in a periodic cell of 12.05 by 12.04 Å at 91° (1.45 nm²) that is 32.5 Å high.", "dft": "Plane-wave PAW DFT, with a cutoff of 540 eV (around which the plane waves fade out), the Γ point alone, Gaussian smearing of 0.01 eV and a dipole correction. Each gas is one molecule in a box, at the same cutoff. Structures were converged on r²SCAN+rVV10's own forces, to 0.03 eV/Å unless a doubt says otherwise, by our optimiser, in which a learned potential only chooses the next point. Each energy is then a single point with a search for lower electronic states, magnetic ones included. The values in HSE06-D3(BJ), optB88-vdW, rev-vdW-DF2 and ωB97M-V are such single points on r²SCAN+rVV10's structures, and not those methods' own minima or saddles.", "search_for_poses": "Poses of the whole molecule were proposed by the learned potential PET-MAD-S 1.6.0 and another learned potential, from 240 starts and by brief heating. DFT relaxed 6 of the lowest. The bound state is the lowest that stayed whole, of those and of the reactions' own starts, and a lower one may exist.", "search_for_reactions": "The sorts of reaction were chosen by rule, from the molecule's groups and the face's sites. Each was searched with the potential PET-MAD (PET-MAD-S 1.6, learned from r²SCAN without spin), with D3(BJ) added, from many docked starts at a few sites of each kind and from the lowest poses, by climbing from half-made bonds and by driving them. A second search with a learned potential proposed further paths. DFT followed the likeliest paths of the likeliest sorts, going by their tops and by how firmly their products are held. A product is its own path's, and a lower one may lie at another site. A saddle has a negative curvature in DFT, and was followed down on both sides. No barrier was searched for between the gas, the bound state and a path's own start. A lower path, or another reaction altogether, may exist.", "warnings": "The optimiser's points go through the program's interface for dynamics, which can warn of a trajectory's energy whenever the search jumps to an unrelated structure. A real change of electronic state at a given structure shows against its single point, and is then listed as a doubt.", "states": "All of these are r²SCAN+rVV10's, unless a key names another method. An atom's number is its place in the cell, and a bonded neighbour is any atom within about 1.3 times the sum of the covalent radii, which at a saddle can be a mere contact. Energies count from the surface before the step, with any arriving gas far away. An imaginary wavenumber is from DFT's curvature along a direction that the optimiser's model gave, so its size is a lower limit. A slab's gap and edges are those of the whole thin slab at its k-points, surface states and underside included, so they aren't the material's own. Where a molecule has no bound empty level, its LUMO is a state of its box. The dipole is the whole cell's, and is positive where its positive end is on top. Lists of vibrations hold the other atoms still, and so can give a smaller imaginary one. Positions are those of the molecule and the atoms that hold it, with the vacuum along +z."}, "known_errors": ["This method's transition states missed our check against measurements: r²SCAN+rVV10 put 18 of 19, mostly of small molecules on silicon and metals, lower against the gas than experiments do, and was off by 0.38 eV on average (76% of their mean size, or 3.7 decades in a rate at 250 °C), and rev-vdW-DF2 by 0.30 eV (59%). A second check judged r²SCAN+rVV10's mean errors by pass marks that we fixed beforehand. Its measurements are mostly of small molecules, and its desorptions mostly of weakly bound ones, near 200 K. The 55 free-energy barriers to desorption from metals were 22% off, mostly too high, which passes, but is no better than guessing one value for all (rev-vdW-DF2 was 30% off, mostly too low, and misses). Without Au and Ag r²SCAN+rVV10's error is 32%, which would miss. The 31 on bare oxides and graphite were 18% off, which passes (rev-vdW-DF2 was 29% off, and misses). The 20 prefactors of desorption were 1.5 decades off, mostly too high, which only just passes, but is no better than guessing one value for all. The 16 free-energy barriers to a first reaction on metals were 26% off, mostly too low, which misses (rev-vdW-DF2 was 26% off, mostly too low, and misses). The 14 free-energy barriers to a layer's decomposition on metals were 51% off, mostly too high, which misses, and is no better than guessing one value for all (rev-vdW-DF2 was 50% off, and misses). The worst was four times too high, in a perfect layer that left its fragments no free site, and 3 more layers gave no value. The 10 chances that a precursor reacts at a collision were 4.2 decades off, too high in 8, which misses, and is no better than guessing one value for all (rev-vdW-DF2 was 4.0 decades off, too high in 8, and misses). About half of those references are our estimates from the dose that saturates a face, whereas the calculation is for its best site. The 12 chances that H₂ or CH₄ reacts at a collision with a metal were 1.6 decades off, too high in 12, which passes (rev-vdW-DF2 was 1.0 decades off, too high in 10, and passes). The 43 full layers' densities were 27% off, which misses. On metals the outcome was right for 42 of 43 molecules that react on heating, and 18 of 27 that leave whole, which misses. Another 5 of its slowest cases hadn't ended. No rate was checked for a precursor of Mo, Ru or Hf, on a native oxide, or for any precursor on a layer.", "In r²SCAN+rVV10, 39 bound states moved by 0.02 eV on average (1% of the binding), and by 0.2 eV at most. The tops of 34 fastest reactions moved by 0.11 eV (11% of the barrier): four were lower by 0.1 to 0.5 eV, and three were higher, the worst by 0.8 and 1.2 eV. Once a slower reaction's top fell by 0.5 eV, which made it the fastest. Both searches share their potentials and their rules for sites, so they can miss the same path.", "Outside the rates, energies are electronic ones, extrapolated to no smearing, with no zero-point, thermal or entropy terms and no spin–orbit coupling. They hold for this slab and coverage, and the slab's size wasn't varied for this case.", "The face is one ideal slab, without steps, defects or impurities other than any that its description names, and it carries one such molecule in each cell.", "These are calculated steps on ideal slabs, and no forecast of whether or where a film grows, even where the methods agree. A rule that we built on such steps called 22 of 50 published cases of selective deposition rightly (44%), where always saying “no selectivity” gets 25.", "The SiOCH slab may not be in its lowest form. "], "doubts": ["This is one patch of 1.5 nm² of one glass, whose sites differ from each other and from other patches'. It has strained small rings, and hollows about 5 Å deep. Its methyls are all on top, where a real low-k film also has them inside, and often pores."], "binding": {"value": {"quantity": "adsorption energy, which is negative where it binds. With its sign turned it's the barrier to desorption, if none lies in the way of adsorption", "eV": {"r²SCAN+rVV10": -0.9, "HSE06-D3(BJ)": -0.95, "optB88-vdW": -1.08, "rev-vdW-DF2": -0.83, "ωB97M-V": -0.9}, "agreement": "The slab's 5 methods with dispersion agree on the sign, and span 0.25 eV, or 28% of r²SCAN+rVV10's value."}, "relaxed_poses_above_the_lowest_in_r²SCAN+rVV10_eV": "0.00, 0.08, 0.08, 0.21, 0.22, 0.26. These are the relaxations' own energies, before any search for a lower magnetic state.", "held_by": "1 hydrogen bond between its N and the face's H", "shortest_distances_Å": {"its N to the face's H": 1.67}, "states": {"the surface alone": {"bonded_neighbours_Å": {"H107": "O106 0.96"}, "bader_charges_e": {"H107": 0.61}, "gap_eV": {"r²SCAN+rVV10": 6.29, "HSE06-D3(BJ)": 7.33}, "band_edges_from_the_vacuum_eV": {"r²SCAN+rVV10": {"highest_filled": -7.73, "lowest_empty": -1.43}, "HSE06-D3(BJ)": {"highest_filled": -8.57, "lowest_empty": -1.24}}, "dipole_e_Å": -0.13}, "the free molecule": {"bonded_neighbours_Å": {"Si110": "N125 1.72, N134 1.72, N116 1.72, C111 1.87", "N116": "C117 1.45, C115 1.45, Si110 1.72"}, "bader_charges_e": {"Si110": 3.15, "N116": -1.53}, "homo_lumo_gap_eV": {"r²SCAN+rVV10": 4.65, "HSE06-D3(BJ)": 5.03}}, "the bound molecule": {"bonded_neighbours_Å": {"H107": "O106 1.01", "Si110": "N125 1.71, N134 1.72, N116 1.76, C111 1.86", "N116": "C115 1.46, C117 1.46, Si110 1.76"}, "bader_charges_e": {"H107": 0.63, "Si110": 3.15, "N116": -1.5, "sum over the atoms from the gas": 0.08}, "gap_eV": {"r²SCAN+rVV10": 3.86, "HSE06-D3(BJ)": 4.7}, "dipole_e_Å": 0.21}}, "vibrations": {"method": "r²SCAN+rVV10, harmonic, with imaginary wavenumbers written as negative", "moving_atoms": "C7H22N3Si", "zero_point_energy_less_the_reactants_eV": 0.05, "wavenumbers_per_cm": [3116, 3113, 3113, 3105, 3104, 3099, 3091, 3087, 3027, 3024, 3011, 3009, 3000, 2994, 2985, 2975, 2967, 2963, 2961, 2939, 2926, 2748, 1523, 1520, 1515, 1501, 1498, 1498, 1483, 1477, 1476, 1473, 1470, 1466, 1466, 1463, 1459, 1452, 1447, 1436, 1434, 1430, 1319, 1316, 1289, 1274, 1200, 1191, 1177, 1177, 1165, 1162, 1144, 1122, 1118, 1115, 1087, 1084, 1073, 1012, 1006, 971, 934, 812, 800, 753, 685, 660, 566, 430, 410, 406, 363, 325, 315, 292, 284, 260, 240, 233, 221, 220, 209, 205, 190, 185, 155, 143, 123, 106, 94, 84, 75, 62, 51, 35, 31, 24, 14]}, "positions_Å": "O106 11.27 1.01 15.78; H107 11.35 0.43 16.59; Si110 12.77 0.36 18.79; C111 12.23 2.14 18.86; H112 11.93 2.50 17.88; H113 13.04 2.77 19.23; H114 11.38 2.26 19.54; C115 10.12 -0.48 18.45; N116 11.49 -0.53 17.95; C117 11.79 -1.79 17.28; H118 9.92 0.48 18.92; H119 9.42 -0.60 17.61; H120 9.92 -1.28 19.17; H121 12.81 -1.77 16.89; H122 11.11 -1.94 16.43; H123 11.69 -2.66 17.93; C124 14.48 0.97 16.68; N125 14.23 0.24 17.91; C126 15.18 -0.84 18.12; H127 15.51 1.32 16.64; H128 14.31 0.34 15.79; H129 13.81 1.83 16.60; H130 15.16 -1.58 17.31; H131 16.21 -0.44 18.16; H132 14.97 -1.35 19.06; C133 13.90 0.33 21.28; N134 12.97 -0.29 20.37; C135 12.62 -1.64 20.76; H136 14.85 -0.22 21.34; H137 13.48 0.37 22.30; H138 14.13 1.35 20.97; H139 13.49 -2.31 20.79; H140 12.16 -1.65 21.75; H141 11.90 -2.07 20.06"}, "reactions": [{"sort": "exchange of its NMe₂ with the face's O–H", "equation": "O–H* + SiMe(NMe₂)₃ → O–SiMe(NMe₂)₂* + HNMe₂", "reacting_bonds": {"where_the_path's_search_began": "at an OH bonded to one Si, with that group's own hydrogen", "bonds_to_form": ["H107–N116", "Si110–O106"], "bonds_to_break": ["O106–H107"], "bonds_free_to_break_or_stay": ["Si110–N116"]}, "outcome": "One saddle was found on the path.", "values": [{"quantity": "barrier, from the bound molecule to the highest saddle", "eV": {"r²SCAN+rVV10": 0.6, "HSE06-D3(BJ)": 0.65, "optB88-vdW": 0.53, "rev-vdW-DF2": 0.57, "ωB97M-V": 0.54}, "agreement": "The slab's 5 methods with dispersion span 0.12 eV, or 20% of r²SCAN+rVV10's value."}, {"quantity": "energy of the highest saddle, from the reactants apart", "eV": {"r²SCAN+rVV10": -0.3, "HSE06-D3(BJ)": -0.3, "optB88-vdW": -0.55, "rev-vdW-DF2": -0.27, "ωB97M-V": -0.36}, "agreement": "The slab's 5 methods with dispersion agree on the sign, and span 0.28 eV, or 93% of r²SCAN+rVV10's value."}, {"quantity": "reaction energy with all the products on the surface, from the reactants apart", "eV": {"r²SCAN+rVV10": -1.54, "HSE06-D3(BJ)": -1.63, "optB88-vdW": -1.76, "rev-vdW-DF2": -1.4, "ωB97M-V": -1.61}, "agreement": "The slab's 5 methods with dispersion agree on the sign, and span 0.36 eV, or 23% of r²SCAN+rVV10's value."}, {"quantity": "reaction energy with the by-product in the gas, from the reactants apart", "eV": {"r²SCAN+rVV10": -1.15, "HSE06-D3(BJ)": -1.25, "optB88-vdW": -1.28, "rev-vdW-DF2": -1.06, "ωB97M-V": -1.2}, "agreement": "The slab's 5 methods with dispersion agree on the sign, and span 0.22 eV, or 19% of r²SCAN+rVV10's value."}, {"quantity": "desorption energy of the by-product, which includes the surface's relaxation afterwards, with no barrier searched for", "eV": {"r²SCAN+rVV10": 0.38, "HSE06-D3(BJ)": 0.38, "optB88-vdW": 0.48, "rev-vdW-DF2": 0.34, "ωB97M-V": 0.41}, "agreement": "The slab's 5 methods with dispersion agree on the sign, and span 0.14 eV, or 37% of r²SCAN+rVV10's value."}], "notes": ["Where two minima follow each other on the path, the saddle between them wasn't located. They can differ in conformation or in bonding."], "states": [{"state": "the path's start", "is": "a minimum", "energy_eV": -0.85, "lengths_Å": {"H107–N116": 1.61, "Si110–O106": 3.5, "O106–H107": 1.02, "Si110–N116": 1.77}, "bonded_neighbours_Å": {"O106": "H107 1.02, Si71 1.59", "H107": "O106 1.02", "Si110": "N125 1.71, N134 1.72, N116 1.77, C111 1.86", "N116": "C117 1.47, C115 1.47, Si110 1.77"}, "bader_charges_e": {"O106": -1.53, "H107": 0.64, "Si110": 3.14, "N116": -1.47, "sum over the atoms from the gas": 0.09}, "gap_eV": {"r²SCAN+rVV10": 3.95, "HSE06-D3(BJ)": 4.77}, "dipole_e_Å": 0.29}, {"state": "the saddle", "is": "a saddle", "energy_eV": -0.3, "lengths_Å": {"H107–N116": 1.04, "Si110–O106": 2.39, "O106–H107": 1.74, "Si110–N116": 1.9}, "angles_deg": {"O106–H107–N116": 122, "Si110–N116–H107": 98, "H107–O106–Si110": 65, "N116–Si110–O106": 69}, "imaginary_wavenumber_per_cm": 81, "bonded_neighbours_Å": {"O106": "Si71 1.56", "H107": "N116 1.04", "Si110": "N125 1.71, N134 1.75, N116 1.90, C111 1.87", "N116": "H107 1.04, C117 1.48, C115 1.48, Si110 1.90"}, "bader_charges_e": {"O106": -1.6, "H107": 0.48, "Si110": 3.11, "N116": -1.34}, "gap_eV": {"r²SCAN+rVV10": 4.16, "HSE06-D3(BJ)": 4.85}, "dipole_e_Å": 0.53}, {"state": "intermediate 1", "is": "a minimum", "energy_eV": -0.54, "lengths_Å": {"H107–N116": 1.02, "Si110–O106": 1.81, "O106–H107": 2.15, "Si110–N116": 2.07}}, {"state": "the path's end", "is": "a minimum", "energy_eV": -1.54, "lengths_Å": {"H107–N116": 1.01, "Si110–O106": 1.65, "O106–H107": 5.15, "Si110–N116": 5.19}, "bonded_neighbours_Å": {"O106": "Si71 1.59, Si110 1.65", "H107": "N116 1.01", "Si110": "O106 1.65, N134 1.70, N125 1.71, C111 1.86", "N116": "H107 1.01, C117 1.45, C115 1.45"}, "bader_charges_e": {"O106": -1.69, "H107": 0.36, "Si110": 3.19, "N116": -1.04}, "gap_eV": {"r²SCAN+rVV10": 3.5, "HSE06-D3(BJ)": 4.4}, "dipole_e_Å": -0.11}, {"state": "the surface after the step", "is": "a minimum", "lengths_Å": {"Si110–O106": 1.65}, "bonded_neighbours_Å": {"O106": "Si71 1.59, Si110 1.65", "Si110": "O106 1.65, N134 1.71, N125 1.71, C111 1.86"}, "bader_charges_e": {"O106": -1.69, "Si110": 3.19}, "gap_eV": {"r²SCAN+rVV10": 3.74, "HSE06-D3(BJ)": 4.62}, "band_edges_from_the_vacuum_eV": {"r²SCAN+rVV10": {"highest_filled": -4.95, "lowest_empty": -1.22}, "HSE06-D3(BJ)": {"highest_filled": -5.63, "lowest_empty": -1.01}}, "dipole_e_Å": 0.02}, {"state": "the leaving gas", "is": "a molecule of C₂H₇N", "lengths_Å": {"H107–N116": 1.01}, "bonded_neighbours_Å": {"H107": "N116 1.01", "N116": "H107 1.01, C117 1.45, C115 1.45"}, "bader_charges_e": {"H107": 0.34, "N116": -1.03}, "homo_lumo_gap_eV": {"r²SCAN+rVV10": 5.14, "HSE06-D3(BJ)": 5.58}}], "vibrations_at_its_top": {"method": "r²SCAN+rVV10, harmonic, with imaginary wavenumbers written as negative", "moving_atoms": "C7H22N3OSi", "zero_point_energy_less_the_reactants_eV": 0.16, "wavenumbers_per_cm": [3153, 3145, 3141, 3137, 3129, 3125, 3114, 3112, 3110, 3104, 3088, 3049, 3032, 3028, 3018, 2997, 2968, 2967, 2958, 2955, 2939, 2930, 1524, 1519, 1510, 1510, 1502, 1497, 1491, 1488, 1486, 1478, 1475, 1469, 1466, 1461, 1454, 1452, 1443, 1441, 1433, 1430, 1419, 1317, 1306, 1273, 1255, 1232, 1198, 1187, 1166, 1161, 1139, 1122, 1115, 1107, 1086, 1083, 1042, 1021, 1017, 1002, 925, 892, 832, 801, 755, 652, 618, 545, 457, 420, 405, 395, 369, 339, 327, 312, 304, 302, 292, 280, 268, 250, 240, 223, 212, 202, 183, 166, 153, 138, 127, 122, 94, 81, 79, 72, 31, 29, 14, -77]}, "positions_Å": {"the saddle": "Si71 10.39 0.70 14.57; O106 11.30 0.77 15.83; H107 11.97 -0.73 16.43; Si110 12.18 0.88 18.05; C111 10.60 1.86 18.20; H112 9.70 1.24 18.16; H113 10.55 2.53 17.35; H114 10.58 2.44 19.13; C115 10.76 -1.55 17.83; N116 12.04 -0.92 17.44; C117 13.19 -1.78 17.80; H118 10.72 -2.57 17.43; H119 10.69 -1.59 18.92; H120 9.95 -0.97 17.42; H121 13.07 -2.75 17.33; H122 13.22 -1.89 18.89; H123 14.11 -1.31 17.46; C124 14.25 2.64 17.96; N125 13.61 1.49 17.34; C126 14.10 1.26 15.99; H127 15.34 2.47 18.05; H128 14.11 3.54 17.36; H129 13.85 2.82 18.95; H130 13.80 2.05 15.30; H131 15.20 1.20 16.01; H132 13.72 0.32 15.59; C133 13.99 0.35 20.16; N134 12.64 0.61 19.71; C135 11.70 0.57 20.81; H136 14.07 -0.62 20.67; H137 14.32 1.11 20.88; H138 14.68 0.35 19.32; H139 11.75 -0.40 21.34; H140 11.92 1.35 21.56; H141 10.68 0.71 20.47", "the surface after the step": "Si71 10.33 0.69 14.50; O106 11.27 0.80 15.78; Si110 11.91 1.16 17.24; C111 10.66 2.18 18.16; H112 9.73 1.63 18.32; H113 10.42 3.07 17.57; H114 11.02 2.51 19.14; C124 14.32 2.29 17.93; N125 13.37 1.98 16.88; C126 13.91 2.22 15.56; H127 15.24 1.70 17.83; H128 14.60 3.35 17.90; H129 13.89 2.08 18.91; H130 14.24 3.26 15.45; H131 14.78 1.58 15.34; H132 13.15 2.03 14.80; C133 13.35 -1.11 17.75; N134 12.28 -0.22 18.17; C135 11.37 -0.85 19.11; H136 12.96 -2.02 17.27; H137 13.95 -1.43 18.61; H138 14.00 -0.61 17.04; H139 10.87 -1.73 18.67; H140 11.92 -1.21 19.99; H141 10.61 -0.15 19.44"}}], "rates": {"about": "Rates are by transition-state theory, from each named method's energies on r²SCAN+rVV10's structures, with a value for each temperature. The spread is the range of the methods' logarithms. rev-vdW-DF2 and optB88-vdW are close kin, so their agreement shows little. Gases are ideal, with their translation, rigid rotation, symmetry number and spin. Calculated vibrations are r²SCAN+rVV10's harmonic ones, of the whole molecule and of the surface's light atoms that it engages. A small imaginary one counts as real, and any under 50 cm⁻¹ is raised to that. Every site is taken to cover 0.2 nm², to match the calculated one, to ignore its neighbours and to trap each molecule that strikes it while it's empty. Desorption follows from that by detailed balance. “At once” marks a constant over kT/h, about 10¹³ s⁻¹, where this theory fails and no spread is given. A reaction's rate is how fast an unreacted site is converted for good, if that were its only reaction. A product can fall back until its by-product leaves, or until a further step uses it up, which is assumed to take a second. Only the time that a site spends unreacted is counted, so a rate can exceed that step's. The rate includes the wait for a molecule, so it can't exceed the collisions, and methods that all reach that limit may still differ on the barrier. Tunnelling, other conformers and a weakly bound molecule's free gliding are left out, so the spread isn't the whole error. These are single steps on an ideal face, and not rates of growth.", "celsius": [150, 250, 350, 450], "gas_pressure_Pa": 10, "log10_collisions_with_a_site_per_second": [4.3, 4.2, 4.2, 4.2], "the_whole_molecule": {"vibrations": "calculated", "entropy_of_adsorption_J_per_mol_K_at_250_C_and_1_bar": -200, "desorption": {"log10_prefactor_per_second_at_250_C": 18.5, "arrhenius_activation_energy_eV_at_250_C": {"r²SCAN+rVV10": 0.8, "rev-vdW-DF2": 0.73, "optB88-vdW": 0.98, "HSE06-D3(BJ)": 0.84, "ωB97M-V": 0.79}, "log10_rate_constant_per_second": {"r²SCAN+rVV10": [8.9, 10.8, 12.0, 12.8], "rev-vdW-DF2": [9.7, 11.4, 12.5, "at once"], "optB88-vdW": [6.8, 9.0, 10.5, 11.6], "HSE06-D3(BJ)": [8.4, 10.3, 11.6, 12.5], "ωB97M-V": [9.0, 10.8, 12.0, 12.9], "spread": [2.9, 2.4, 2.0, null]}}, "log10_share_of_sites_taken_if_it_did_not_react": {"r²SCAN+rVV10": [-4.6, -6.5, -7.8, -8.7], "rev-vdW-DF2": [-5.5, -7.2, -8.3, -9.2], "optB88-vdW": [-2.5, -4.8, -6.3, -7.4], "HSE06-D3(BJ)": [-4.1, -6.1, -7.4, -8.4], "ωB97M-V": [-4.7, -6.6, -7.8, -8.7], "spread": [3.0, 2.4, 2.0, 1.8]}}, "reactions": [{"equation": "O–H* + SiMe(NMe₂)₃ → O–SiMe(NMe₂)₂* + HNMe₂", "vibrations": "calculated", "over_its_transition_state_from_the_bound_molecule": {"log10_prefactor_per_second_at_250_C": 10.6, "arrhenius_activation_energy_eV_at_250_C": {"r²SCAN+rVV10": 0.67, "rev-vdW-DF2": 0.64, "optB88-vdW": 0.6, "HSE06-D3(BJ)": 0.72, "ωB97M-V": 0.61}, "log10_rate_constant_per_second": {"r²SCAN+rVV10": [2.6, 4.2, 5.2, 5.9], "rev-vdW-DF2": [3.0, 4.5, 5.5, 6.2], "optB88-vdW": [3.5, 4.8, 5.8, 6.4], "HSE06-D3(BJ)": [2.0, 3.7, 4.8, 5.6], "ωB97M-V": [3.4, 4.7, 5.7, 6.4], "spread": [1.5, 1.1, 1.0, 0.8]}}, "log10_reverse_rate_constant_per_second": {"r²SCAN+rVV10": [-5.2, -2.3, -0.4, 1.0], "rev-vdW-DF2": [-3.9, -1.3, 0.5, 1.8], "optB88-vdW": [-4.9, -2.1, -0.2, 1.2], "HSE06-D3(BJ)": [-6.3, -3.3, -1.2, 0.3], "ωB97M-V": [-5.4, -2.5, -0.5, 0.9], "spread": [2.4, 2.0, 1.7, 1.5]}, "desorption_of_its_by_product": {"log10_rate_constant_per_second": {"r²SCAN+rVV10": [12.9, "at once", "at once", "at once"], "rev-vdW-DF2": ["at once", "at once", "at once", "at once"], "optB88-vdW": [11.7, 12.6, "at once", "at once"], "HSE06-D3(BJ)": [12.9, "at once", "at once", "at once"], "ωB97M-V": [12.5, "at once", "at once", "at once"]}}, "log10_chance_that_a_colliding_molecule_reacts_before_it_leaves": {"r²SCAN+rVV10": [-6.3, -6.6, -6.8, -6.9], "rev-vdW-DF2": [-6.7, -6.9, -7.1, -7.1], "optB88-vdW": [-3.3, -4.2, -4.8, -5.2], "HSE06-D3(BJ)": [-6.3, -6.6, -6.8, -6.9], "ωB97M-V": [-5.6, -6.1, -6.3, -6.5], "spread": [3.4, 2.7, 2.3, 1.9]}, "log10_rate_per_site_per_second": {"r²SCAN+rVV10": [-2.0, -2.4, -2.6, -2.7], "rev-vdW-DF2": [-2.4, -2.7, -2.9, -3.0], "optB88-vdW": [0.9, 0.0, -0.6, -1.0], "HSE06-D3(BJ)": [-2.1, -2.4, -2.6, -2.8], "ωB97M-V": [-1.3, -1.8, -2.1, -2.3], "spread": [3.3, 2.7, 2.3, 2.0]}}]}, "run_times": ["placing of the adsorbate's starts, by geometry alone: 5 s on 4 vCPUs (AMD EPYC).", "relaxations with a learned potential, and not DFT, 2 runs (141 atoms): 2 to 96 s each on one shared H100.", "anneals by molecular dynamics, and relaxations with a learned potential, and not DFT, 2 runs (131 to 141 atoms): 68 to 77 s each on one shared H100.", "search for poses with the learned potential PET-MAD-S 1.6.0 and D3 (141 atoms): 2,569 s on 16 vCPUs (AMD EPYC).", "r²SCAN+rVV10 relaxation, with the learned potential PET-MAD choosing the steps, 11 runs (109 to 141 atoms): 42 to 141 s each on 16 vCPUs (AMD EPYC, Intel Xeon).", "r²SCAN+rVV10 single point, with a search for lower electronic states, 10 runs (109 to 141 atoms): 48 to 156 s each on 16 vCPUs (AMD EPYC, Intel Xeon).", "r²SCAN+rVV10 relaxation of a molecule in the DFT code, with the learned potential PET-MAD choosing the steps (32 atoms): 29 s on 16 vCPUs (AMD EPYC).", "r²SCAN+rVV10 single point of a molecule in the DFT code, with a search for lower electronic states (32 atoms): 30 s on 16 vCPUs (AMD EPYC).", "search for the step's paths with the learned potential PET-MAD and D3(BJ) (141 atoms): 3,153 s on 16 vCPUs (Intel Xeon).", "first guesses at the step's saddles with the learned potential PET-MAD and D3(BJ) (141 atoms): 853 s on 16 vCPUs (AMD EPYC).", "searches for saddles and their ends with a learned potential, and not DFT, 3 runs (141 atoms): 28 to 141 s each on one shared H100.", "turning groups about their bonds, with no energies: 3 s on 4 vCPUs (AMD EPYC).", "checks of the proposed structures with the learned potential PET-MAD and D3(BJ) (141 atoms): 284 s on 8 vCPUs (Intel Xeon).", "r²SCAN+rVV10 search for saddles and their ends in the DFT code, with the learned potential PET-MAD choosing the steps (141 atoms): 1,767 s on 32 vCPUs (Intel Xeon).", "r²SCAN+rVV10 search for saddles and their ends in the DFT code, with the learned potential PET-MAD choosing the steps (141 atoms): 356 s on 16 vCPUs (AMD EPYC).", "r²SCAN+rVV10 relaxation of a molecule in the DFT code, with the learned potential PET-MAD choosing the steps (10 atoms): 28 s on 8 vCPUs (AMD EPYC).", "r²SCAN+rVV10 single point of a molecule in the DFT code, with a search for lower electronic states (10 atoms): 31 s on 8 vCPUs (AMD EPYC).", "rev-vdW-DF2 single point of a molecule in the DFT code, with a search for lower electronic states (32 atoms): 25 s on 16 vCPUs (AMD EPYC).", "optB88-vdW single point of a molecule in the DFT code, with a search for lower electronic states (32 atoms): 26 s on 16 vCPUs (AMD EPYC).", "HSE06-D3(BJ) single point of a molecule in the DFT code, with a search for lower electronic states (32 atoms): 47 s on 16 vCPUs (AMD EPYC).", "ωB97M-V single point of a molecule in the DFT code, with a search for lower electronic states (32 atoms): 134 s on 16 vCPUs (Intel Xeon).", "rev-vdW-DF2 single point of a molecule in the DFT code, with a search for lower electronic states (10 atoms): 26 s on 8 vCPUs (Intel Xeon).", "optB88-vdW single point of a molecule in the DFT code, with a search for lower electronic states (10 atoms): 26 s on 8 vCPUs (Intel Xeon).", "HSE06-D3(BJ) single point of a molecule in the DFT code, with a search for lower electronic states (10 atoms): 24 s on 8 vCPUs (Intel Xeon).", "ωB97M-V single point of a molecule in the DFT code, with a search for lower electronic states (10 atoms): 76 s on 8 vCPUs (Intel Xeon).", "rev-vdW-DF2 single point, with a search for lower electronic states, 2 runs (109 to 141 atoms): 34 to 39 s each on 16 vCPUs (AMD EPYC).", "optB88-vdW single point, with a search for lower electronic states, 2 runs (109 to 141 atoms): 43 to 80 s each on 16 vCPUs (AMD EPYC, Intel Xeon).", "HSE06-D3(BJ) single point, with a search for lower electronic states (109 atoms): 16 s on one H200.", "ωB97M-V single point, with a search for lower electronic states (109 atoms): 32 s on one H200.", "rev-vdW-DF2 single points on 4 structures in the DFT code, with a search for lower electronic states (141 atoms): 234 s on 16 vCPUs (AMD EPYC).", "optB88-vdW single points on 4 structures in the DFT code, with a search for lower electronic states (141 atoms): 248 s on 16 vCPUs (Intel Xeon).", "HSE06-D3(BJ) single points on 4 structures in the DFT code, with a search for lower electronic states (141 atoms): 801 s on 16 vCPUs (AMD EPYC).", "ωB97M-V single points on 4 structures in the DFT code, with a search for lower electronic states (141 atoms): 3,143 s on 16 vCPUs (Intel Xeon).", "r²SCAN+rVV10 force constants by finite differences in the DFT code, 14 runs (32 to 141 atoms): 55 to 2,376 s each on 16 vCPUs (AMD EPYC, Intel Xeon).", "HSE06-D3(BJ) single point, with a search for lower electronic states (141 atoms): 305 s on 16 vCPUs (Intel Xeon).", "ωB97M-V single point, with a search for lower electronic states (141 atoms): 1,650 s on 16 vCPUs (Intel Xeon).", "r²SCAN+rVV10 force constants by finite differences in the DFT code (10 atoms): 580 s on 8 vCPUs (Intel Xeon)."]}